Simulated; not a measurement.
{"formula": "CoMnV4O12", "space_group": "P1", "property": "phonon spectrum", "method": {"name": "harmonic phonons by finite displacements in r²SCAN+U", "program": "The DFT code for the forces and phonopy 4.13 for the dynamical matrices, with our own scripts for the force constants, their interpolation and the sums", "known_error": "In our tests of r²SCAN on magnetic insulators, mostly with a U, the highest optical frequency at Γ, without any longitudinal shift, was typically 1% from the measured one and at worst 35% (17 crystals), and the entropy, which lacks the spins' part, up to 22% too low (4). Those tests had phonopy's usual interpolation, and not this one, which hasn't been tested against measurement. It's least sure for the softest sound waves, which it can make too stiff or too soft, and so for the displacements, above all in layers, chains or molecules."}, "notes": ["The force constants are from frozen waves at 8 distinct wavevectors, on a superlattice that is at least 11 Å across.", "The LO–TO splitting is from Born charges and ε∞ found by perturbation theory with PBEsol+U, on the crystal as relaxed in PBEsol+U, with a U of 3.32 eV on Co, 3.9 eV on Mn and 2.4 eV on V, so the longitudinal modes and the highest frequency are less sure than the rest.", "The optical frequencies at Γ are without the shift of the longitudinal modes.", "The sums over the modes are given whether or not the crystal survives to each temperature, and leave out anharmonicity, thermal expansion and the spins' part.", "An instability between the calculated wavevectors could be missed, as could a weak one to a uniform strain.", "The Debye temperature is that of a Debye spectrum with the same mean frequency, and can lie far from the usual one, which rests on the sound waves.", "Wavevectors q are in the reciprocal axes of the conventional cell.", "The remaining notes are on the crystal's structure and ground state.", "In our tests on oxides, the gap in r²SCAN with a U missed measured ones by 0.5 eV on average, and was about as often too wide as too narrow.", "r²SCAN+U can choose the wrong magnetic order, or give one to a crystal that really has none.", "With a U, an order of the d orbitals can distort a crystal far more than it really does."], "caution": "Some of these results are doubtful; see the notes after them.", "values": {"has_imaginary_modes": false, "highest_frequency_cm-1": 1012, "optical_frequencies_at_gamma_cm-1": [75, 83, 87, 109, 117, 127, 136, 146, 157, 163, 173, 187, 198, 211, 215, 228, 239, 240, 261, 266, 271, 274, 287, 288, 293, 307, 329, 336, 342, 358, 361, 366, 376, 376, 398, 493, 536, 594, 594, 667, 674, 777, 807, 826, 865, 898, 905, 934, 938, 945, 957], "highest_longitudinal_frequency_at_gamma_cm-1": 1011, "frequencies_at_zone_boundary_cm-1": {"q = (0, 1/2, 1/2)": [30, 49, 82, 86, 88, 102, 114, 132, 141, 144, 164, 170, 180, 185, 187, 197, 202, 211, 212, 216, 240, 252, 261, 267, 272, 281, 293, 301, 307, 313, 326, 352, 356, 366, 375, 384, 387, 395, 514, 536, 588, 601, 668, 674, 784, 810, 819, 861, 914, 926, 928, 934, 945, 1008], "q = (1/2, 0, 1/2)": [36, 70, 74, 94, 97, 115, 122, 122, 147, 154, 160, 166, 188, 192, 204, 207, 208, 212, 227, 230, 233, 242, 253, 264, 271, 284, 291, 293, 302, 306, 329, 341, 348, 360, 370, 383, 387, 396, 528, 537, 558, 570, 752, 769, 797, 802, 852, 883, 889, 910, 945, 949, 960, 972], "q = (1/2, 1/2, 0)": [37, 71, 73, 94, 98, 114, 121, 122, 151, 154, 159, 165, 183, 193, 203, 204, 207, 212, 225, 228, 233, 244, 257, 265, 271, 283, 291, 294, 303, 307, 331, 342, 346, 359, 369, 383, 388, 397, 527, 536, 559, 570, 753, 767, 798, 804, 853, 883, 888, 908, 945, 949, 961, 972], "q = (0, 1/2, 0)": [52, 61, 63, 69, 74, 101, 105, 109, 132, 144, 147, 157, 171, 183, 200, 209, 211, 214, 233, 235, 243, 246, 252, 259, 272, 283, 292, 298, 310, 313, 336, 339, 358, 364, 370, 386, 389, 400, 502, 532, 591, 597, 668, 674, 782, 809, 858, 870, 889, 927, 934, 936, 959, 998], "q = (0, 0, 1/2)": [54, 60, 63, 70, 72, 101, 106, 111, 131, 143, 145, 162, 171, 182, 197, 210, 212, 216, 230, 232, 243, 247, 249, 262, 272, 282, 292, 298, 308, 314, 337, 338, 358, 364, 371, 385, 389, 399, 502, 533, 591, 597, 668, 674, 782, 809, 857, 870, 889, 927, 934, 937, 959, 996], "q = (1/2, 1/2, 1/2)": [64, 66, 93, 95, 108, 112, 144, 146, 153, 159, 162, 171, 177, 184, 204, 205, 209, 211, 223, 225, 228, 231, 236, 239, 270, 272, 302, 306, 313, 317, 327, 329, 360, 363, 375, 378, 391, 393, 527, 534, 561, 571, 761, 771, 788, 791, 852, 857, 898, 912, 936, 940, 971, 980], "q = (1/2, 0, 0)": [68, 70, 83, 83, 87, 94, 116, 118, 138, 140, 165, 170, 177, 182, 203, 206, 212, 214, 224, 227, 235, 238, 258, 267, 280, 282, 292, 293, 306, 314, 343, 345, 358, 361, 362, 367, 392, 394, 530, 540, 553, 565, 748, 755, 818, 823, 871, 875, 907, 912, 941, 945, 957, 957]}, "dispersion_cm-1": {"(ζ, 0, 0)": {"ζ = 0": [0, 0, 0, 75, 84, 87, 109, 117, 127, 136, 146, 162, 164, 174, 187, 198, 211, 216, 228, 239, 240, 261, 266, 271, 277, 287, 289, 293, 308, 336, 340, 342, 358, 361, 366, 376, 376, 398, 493, 536, 594, 594, 674, 777, 805, 811, 865, 898, 905, 925, 934, 938, 945, 959], "ζ = 1/4*": [37, 43, 68, 79, 98, 110, 117, 126, 133, 137, 144, 158, 169, 176, 187, 192, 208, 217, 226, 234, 247, 251, 260, 271, 275, 286, 291, 300, 306, 323, 347, 348, 351, 358, 359, 370, 386, 397, 504, 538, 573, 587, 713, 768, 809, 816, 864, 893, 904, 917, 938, 946, 949, 957], "ζ = 1/2": [68, 70, 83, 83, 87, 94, 116, 118, 138, 140, 165, 170, 177, 182, 203, 206, 212, 214, 224, 227, 235, 238, 258, 267, 280, 282, 292, 293, 306, 314, 343, 345, 358, 361, 362, 367, 392, 394, 530, 540, 553, 565, 748, 755, 818, 823, 871, 875, 907, 912, 941, 945, 957, 957]}, "(0, ζ, 0)": {"ζ = 0": [0, 0, 0, 75, 83, 87, 113, 117, 127, 136, 147, 158, 164, 174, 187, 198, 212, 218, 228, 239, 240, 263, 266, 272, 282, 288, 292, 298, 308, 331, 336, 343, 358, 361, 366, 376, 376, 406, 495, 536, 594, 594, 667, 675, 781, 807, 851, 865, 905, 924, 938, 940, 952, 996], "ζ = 1/4*": [32, 36, 58, 69, 81, 95, 106, 116, 126, 141, 147, 154, 172, 180, 190, 199, 213, 220, 221, 238, 245, 256, 262, 267, 277, 286, 292, 297, 305, 326, 328, 343, 358, 362, 371, 377, 386, 402, 499, 535, 592, 596, 667, 675, 781, 808, 854, 867, 898, 926, 936, 937, 957, 997], "ζ = 1/2": [52, 61, 63, 69, 74, 101, 105, 109, 132, 144, 147, 157, 171, 183, 200, 209, 211, 214, 233, 235, 243, 246, 252, 259, 272, 283, 292, 298, 310, 313, 336, 339, 358, 364, 370, 386, 389, 400, 502, 532, 591, 597, 668, 674, 782, 809, 858, 870, 889, 927, 934, 936, 959, 998]}, "(0, 0, ζ)": {"ζ = 0": [0, 0, 0, 75, 83, 87, 112, 117, 127, 136, 146, 158, 165, 173, 187, 198, 212, 217, 228, 239, 240, 261, 266, 272, 282, 287, 293, 301, 308, 331, 336, 342, 358, 361, 366, 376, 376, 406, 495, 536, 594, 594, 667, 675, 782, 807, 849, 866, 905, 924, 938, 940, 953, 995], "ζ = 1/4*": [33, 36, 58, 70, 81, 94, 107, 115, 127, 139, 146, 157, 171, 181, 190, 197, 214, 220, 221, 237, 248, 255, 259, 269, 276, 287, 292, 297, 305, 326, 329, 343, 359, 362, 371, 377, 386, 402, 498, 535, 592, 596, 667, 675, 782, 808, 853, 867, 898, 926, 935, 939, 957, 996], "ζ = 1/2": [54, 60, 63, 70, 72, 101, 106, 111, 131, 143, 145, 162, 171, 182, 197, 210, 212, 216, 230, 232, 243, 247, 249, 262, 272, 282, 292, 298, 308, 314, 337, 338, 358, 364, 371, 385, 389, 399, 502, 533, 591, 597, 668, 674, 782, 809, 857, 870, 889, 927, 934, 937, 959, 996]}}, "density_of_states": {"bin_width_cm-1": 100, "percent_of_modes": [9, 19, 23, 19, 0, 7, 1, 4, 7, 9, 0]}, "mean_frequency_cm-1": 393, "mean_frequency_by_element_cm-1": {"Co": 187, "Mn": 188, "V": 403, "O": 425}, "debye_temperature_of_the_mean_frequency_K": 755, "widest_gap_cm-1": 81, "branch_groups": [{"branches": 38, "range_cm-1": [0, 412], "kinetic_energy_percent": {"O": 65, "V": 19}}, {"branches": 4, "range_cm-1": [493, 601], "kinetic_energy_percent": {"V": 50, "O": 50}}, {"branches": 12, "range_cm-1": [666, 1012], "kinetic_energy_percent": {"O": 77, "V": 23}}], "zero_point_energy_meV_per_atom": 73.2, "vibrational_free_energy_meV_per_atom": {"50 K": 73, "100 K": 71, "200 K": 61, "298 K": 44, "600 K": -43, "1000 K": -213}, "vibrational_entropy_J_per_K_mol_atoms": {"50 K": 1.6, "100 K": 5.4, "200 K": 13.5, "298 K": 20.1, "600 K": 34.6, "1000 K": 46.5}, "isochoric_heat_capacity_J_per_K_mol_atoms": {"50 K": 3.2, "100 K": 8.4, "200 K": 14.9, "298 K": 18.3, "600 K": 22.6, "1000 K": 24.0}, "isochoric_specific_heat_at_298_K_J_per_g_K": 0.646, "mean_on_site_force_constant_N_per_m": {"Co": 143, "Mn": 137, "V": 748, "O": 247}, "rms_displacement_along_one_axis_at_298_K_Å": {"Co": 0.089, "Mn": 0.092, "V": 0.091, "O": 0.121}, "rms_displacement_along_one_axis_at_0_K_Å": {"Co": 0.044, "Mn": 0.045, "V": 0.042, "O": 0.065}, "rms_displacement_by_axis_at_298_K_Å": {"Co": {"a": 0.092, "b": 0.088, "c": 0.087}, "Mn": {"a": 0.097, "b": 0.088, "c": 0.088}, "V": {"a": 0.081, "b": 0.095, "c": 0.095}, "O": {"a": 0.117, "b": 0.123, "c": 0.123}}}, "structure": {"cell": {"a": 5.811, "b": 6.754, "c": 6.766, "alpha": 83.77, "beta": 74.69, "gamma": 74.46}, "sites": [["Co", "1a", 0, 0, 0], ["Mn", "1a", 0.4983, 0.1739, 0.826], ["V", "1a", 0.0076, 0.8804, 0.5231], ["V", "1a", 0.4955, 0.2932, 0.299], ["V", "1a", 0.504, 0.7016, 0.7037], ["V", "1a", 0.99, 0.4761, 0.1225], ["O", "1a", 0.0271, 0.9981, 0.2952], ["O", "1a", 0.1014, 0.286, 0.954], ["O", "1a", 0.2002, 0.4391, 0.2785], ["O", "1a", 0.3021, 0.731, 0.5419], ["O", "1a", 0.381, 0.892, 0.8718], ["O", "1a", 0.474, 0.1716, 0.5248], ["O", "1a", 0.5255, 0.475, 0.8242], ["O", "1a", 0.6161, 0.1259, 0.1079], ["O", "1a", 0.6972, 0.4545, 0.271], ["O", "1a", 0.7994, 0.7225, 0.5608], ["O", "1a", 0.8984, 0.0475, 0.7138], ["O", "1a", 0.9659, 0.7053, 0.0066]], "relaxed_in": "r²SCAN+U (U = 2.3 eV on Co, 1.7 eV on Mn and 1 eV on V)", "starting_structure": "a calculated one from the Materials Project"}, "ground_state": {"method": "r²SCAN+U", "program": "dft", "energy_above_hull_meV_per_atom": 0, "magnetic_order": "ferromagnetic"}, "notes_on_the_results": {"notes": ["For the interpolation, each force constant, apart from the dipoles' part, which is summed by Ewald's method, is shared among its pair's periodic images, with weights that fall as the seventh power of their distance, and the shares are then adjusted to meet Born and Huang's conditions of rotational invariance and zero stress. That leaves the modes at the superlattice's own wavevectors as they were calculated.", "The zone's boundary is listed only where a wave doubles the cell. The softest mode there has 55% of its kinetic energy on O and 44% on V. O moves furthest.", "The forces are those of its calculated ferromagnetic order at 0 K.", "Its d or f orbitals are ordered, and how its modes split depends on which of their states the search found.", "The dispersion's lines are in the reciprocal axes of the conventional cell, and run from Γ up to the wave that doubles the primitive cell. A point with * is interpolated, which is least sure for the lowest branches, and can make a real mode imaginary, or an imaginary one real. At ζ = 0 the longitudinal modes have their shift for that direction.", "The remaining notes are on the crystal's structure and ground state.", "The crystal's structure is within 0.1 Å of space group C2.", "The crystal's relaxation began in space group C2 with 18 atoms in the primitive cell, and didn't keep that symmetry."]}, "run_times": {"this_property": ["r²SCAN+U single point, 487 runs (spin-polarised): from 21 s (18 atoms, 96 k-points) to 5.3 min (36 atoms, 48 k-points) on 16 vCPUs, summing to 13 h.", "PBEsol+U single point, 4 runs (18 atoms, spin-polarised): from 10 s (24 k-points, light settings) to 41 s (36 k-points) on 4 vCPUs (Intel Xeon 6975P-C), summing to 89 s.", "PBEsol+U search for the lowest filling of the orbitals, 2 runs (18 atoms, 12 k-points, spin-polarised, light settings): 23 s to 7.2 min each on 4 vCPUs (Intel Xeon).", "PBEsol+U relaxation (18 atoms, 36 k-points, spin-polarised, 7 steps): 5.3 min on 4 vCPUs (AMD EPYC 7571).", "PBEsol+U relaxation (18 atoms, 175 k-points, spin-polarised, 2 steps): 49 s on 16 vCPUs (AMD EPYC).", "PBEsol+U single point with band energies, 3 runs (18 atoms, 175 k-points, spin-polarised): from 34 s (bands at 31 k-points) to 53 s (bands at 157 k-points) on 16 vCPUs (AMD EPYC), summing to 2.0 min.", "PBEsol+U DFPT permittivity and Born charges with their ground state (18 atoms, 72 k-points, 288-point k-mesh for the field's response in a reduced basis, spin-polarised): 21 min on 16 vCPUs (AMD EPYC).", "phonopy, phonon spectrum and thermal properties from given force constants (18 atoms): 9 s on 4 vCPUs (AMD EPYC).", "phonopy, phonon spectrum and thermal properties from given force constants (18 atoms): 40 s on 1 vCPU (Intel Xeon).", "phonopy, phonon density of states from given force constants (18 atoms): 13 s on 1 vCPU (Intel Xeon).", "phonopy, phonon dispersion from given force constants (18 atoms): 1 s on 1 vCPU (Intel Xeon).", "Together these used 217 vCPU-hours."]}}